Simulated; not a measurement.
{"property": "migration barrier of a dopant or an impurity", "host": "Si3N4", "host_structure": "β-phase", "guest": "Ta", "defect": "interstitial Ta", "charge": 2, "unpaired_electrons": 3, "choice_of_charge": "A rough first look in r²SCAN tried the charges +5, +4, +3 and +2. This one was taken as the lowest of those over part of the gap. It needn't be the stable one at a given Fermi level.", "definition": "The highest point of the lowest path that was found on which the guest can travel without end in at least one direction, counted from the defect's lowest form (a form is a relaxed local minimum), at a fixed charge and spin. As for diffusion in equilibrium, the path needn't pass through that form, though a guest that starts there has to get out of it first. The guest may take a host atom's site while that atom stays beside it (within 3.3 Å for the lowest form, unless the path has a lower one, and about 4.3 Å on the way, or 0.3 Å more in the larger cell). It leaves out the energy to form the defect, and any trapping at others.", "method": "Plane-wave PAW DFT in our DFT code, on the host's r²SCAN lattice, with the supercell fixed and all atoms free. Forms were relaxed from many starts and joined by climbing-image elastic bands, in r²SCAN at 420 eV, in 126 sites with one mean-value k-point. The search then went on from its low forms and hops in 280 sites with the Γ point. In all it took 140 relaxations and 76 bands in r²SCAN. r²SCAN's barrier is from single points on the deciding structures, at 520 eV with one mean-value k-point. HSE06's adds to each of those the change from r²SCAN to HSE06 in the 126-site cell, where both relaxed the forms and the bands. HSE06 had no search of its own. The number of unpaired electrons was held, and a path on which it changes could be lower. A charged cell has a uniform background, and no correction, which would nearly cancel in a barrier. There is no zero-point, thermal, spin–orbit or added dispersion term.", "known_errors": "Against measured barriers of interstitials, r²SCAN missed 13 in covalent semiconductors, mostly silicon, by 0.11 eV on average (at worst 0.75 too low); 5 of H, Li and He in TiO₂, SnO₂ and In₂O₃ by 0.42 eV on average (at worst 1.15 too low); and 10 loosely measured ones, most in nitrides, by 0.43 eV on average (at worst 1.15 too low). HSE06 did about as well. None was of a halogen or in HfO₂, ZrO₂ or Al₂O₃, and a measured barrier can include trapping or be along a harder direction. The search can miss a lower form or path. A second one, with other random starts and twice the effort, moved 3 of 97 barriers by over 0.1 eV. VASP, on the same structures, came within 0.02 eV of 18 r²SCAN barriers of closed-shell defects in hosts with a gap, on average, and 0.11 at worst.", "migration_barrier_eV": {"r2SCAN": 1.79, "HSE06": 1.83}, "r2SCAN_barrier_is_for_travel": "along [0 0 1]", "directions": {"about": "These are r²SCAN's as relaxed, and those by extent count from form A. Directions and planes are in the conventional cell, and stand for their equivalents, which together may span more dimensions than one path does. All but the lowest had a lighter search, and so are upper bounds.", "r2SCAN_barriers_by_extent_of_travel_eV": {"along [0 0 1]": 1.79}}, "path": {"about": "Structures and energies here are r²SCAN's as relaxed, before the final single points, and energies count from form A. A letter stands for all of a form's copies by symmetry, and a hop may be taken either way. Up to five of the lowest forms are listed, with those on the path. Other atoms than those named may lie well off their sites.", "forms": {"A": {"r2SCAN_energy_eV": 0.0, "is": "Ta between the sites. Nearest to the guest are 6 N at 2.38 Å and at least 6 Si at 2.85 Å."}, "B": {"r2SCAN_energy_eV": 1.77, "is": "Ta between the sites. Nearest to the guest are 5 N at 2.27 to 2.46 Å and 1 Si at 2.58 Å."}, "C": {"r2SCAN_energy_eV": 4.67, "is": "Ta 0.6 Å from a site of Si, with a displaced Si atom 2.5 Å from it. Nearest to the guest are 3 N at 1.89 to 2.07 Å and 2 N at 2.29 to 2.34 Å."}, "D": {"r2SCAN_energy_eV": 4.79, "is": "Ta 0.7 Å from a site of Si, with a displaced Si atom 2.5 Å from it. Nearest to the guest are 4 N at 1.89 to 2.25 Å."}, "E": {"r2SCAN_energy_eV": 5.31, "is": "Ta between the sites, with a displaced Si atom 2.7 Å from it. Nearest to the guest are 1 N at 1.90 Å and 4 N at 2.11 to 2.23 Å."}}, "hops": [{"hop": 1, "between": ["A", "B"], "largest_moves": "Ta by 0.8 Å", "r2SCAN_energies_along_it_eV": [0.0, 0.1, 0.77, 1.79, 1.77], "is_the_highest": true, "its_moments_or_occupations_change_on_the_way": true}], "a_sequence_of_hops_that_repeats": [1, 1], "at_the_highest_saddle": "Nearest to the guest are 5 N at 2.26 to 2.49 Å, 1 Si at 2.57 Å and 1 N at 2.81 Å."}, "other_spins_with_energies_over_this_lowest_form": [{"unpaired_electrons": 1, "lowest_form_eV": {"r2SCAN": 0.49, "HSE06": 0.54}, "top_of_its_path_eV": {"r2SCAN": 1.73, "HSE06": 1.76}}], "r2SCAN_as_relaxed_by_sites_in_the_supercell_eV": {"126": 1.81, "280": 1.79, "126, for the larger cell's form and saddle": 1.81}, "structures": {"about": "The cells are the host's r²SCAN ones. The atoms are those within 4.5 Å of the guest, in Å from it, as r²SCAN relaxed them. The saddle needn't lie beside the lowest form.", "space_group": "P6_3/m (176)", "conventional_cell_ang": [[7.605, 0.0, 0.0], [-3.803, 6.587, 0.0], [0.0, 0.0, 2.906]], "supercell_ang": [[0.0, 0.0, 14.528], [15.211, 0.0, 0.0], [-7.606, 13.173, 0.0]], "lowest_form": ["Ta 0.00 0.00 0.00", "N 0.96 -2.06 -0.71", "N 1.30 1.86 -0.71", "N -0.96 2.06 0.71", "N -1.30 -1.86 0.71", "N -2.26 0.20 -0.71", "N 2.26 -0.20 0.71", "Si 0.24 -2.74 0.76", "Si -0.24 2.74 -0.76", "Si 2.25 1.58 0.76", "Si -2.49 1.16 0.76", "Si 2.49 -1.16 -0.76", "Si -2.25 -1.58 -0.76", "N 1.39 1.99 2.19", "N 1.03 -2.21 2.19", "N -2.43 0.21 2.19", "N -1.03 2.21 -2.20", "N 2.43 -0.21 -2.20", "N -1.40 -2.00 -2.20", "Si -0.20 2.67 2.20", "Si 2.42 -1.17 2.20", "Si -2.22 -1.51 2.20", "Si 2.22 1.51 -2.21", "Si -2.42 1.17 -2.21", "Si 0.20 -2.68 -2.21", "N 2.38 -0.20 3.63", "N -1.02 2.16 3.63", "N -1.37 -1.96 3.63", "N 1.36 1.96 -3.63", "N 1.01 -2.16 -3.63", "N -2.38 0.20 -3.63", "N 0.00 4.41 -0.72", "N 3.82 2.20 0.72", "N 0.00 -4.41 0.72", "N -3.82 2.21 0.72", "N 3.82 -2.21 -0.72", "N -3.82 -2.20 -0.72"], "highest_saddle": ["Ta 0.00 0.00 0.00", "N -0.76 2.13 0.09", "N -1.05 -2.05 0.09", "N -1.99 0.14 -1.29", "N 2.44 -0.27 0.10", "N -1.99 0.13 1.48", "Si -2.29 1.17 0.10", "N 1.59 1.88 -1.35", "Si 2.47 1.51 0.11", "Si -1.96 -1.65 -1.38", "Si 0.53 -2.87 0.09", "N 1.63 1.94 1.56", "N 1.29 -2.31 -1.36", "Si -1.96 -1.65 1.57", "Si 0.04 2.68 -1.39", "N 1.28 -2.29 1.55", "Si 0.05 2.68 1.58", "Si 2.67 -1.25 -1.38", "Si 2.67 -1.24 1.57", "N -0.76 2.14 -2.82", "N -1.11 -2.05 -2.82", "Si -2.13 1.10 -2.82", "N -0.75 2.13 3.01", "N -1.11 -2.05 3.00", "Si -2.13 1.09 3.01", "N 2.61 -0.28 -2.80", "N 2.61 -0.27 3.00", "Si 0.47 -2.78 -2.83", "Si 2.45 1.45 -2.82", "Si 0.47 -2.78 3.02", "Si 2.46 1.46 3.02", "N -3.61 2.18 0.10", "N -3.54 -2.27 -1.35", "N -3.54 -2.27 1.53"]}, "warnings_in_any_run_including_those_set_aside": {"cutoff_below_recommended": "The cutoff of 420 eV is below the recommended 500 eV.", "changed_orbitals": "An atom's p, d or f electrons moved to other orbitals or atoms between two SCF runs.", "changed_spin": "The magnetic moment of an atom or the cell changed by 0.2 Bohr magnetons between two SCF runs.", "lost_moment": "At image 5 and image 7 and image 8 and image 9 and the last end point: An atom or the cell lost its initial magnetic moment.", "neb_electronic_states": "The barrier may be based on energies from two different electronic states.", "neb_end_point": "The first end point has a residual force of 0.143 eV/Å, so the barrier from this end point is underestimated.", "barrier_in_doubt": "The path is highest at an end point, so it has no barrier, to the accuracy of force_tolerance."}, "run_times": ["a first look at one charge, with several r²SCAN relaxations side by side, in our DFT code (127 atoms): 733 s on 16 vCPUs (AMD EPYC).", "a stretch of the search, which is many r²SCAN relaxations and elastic bands, in our DFT code, 7 runs (127 to 281 atoms): 1,176 to 6,948 s each on 16 vCPUs (AMD EPYC).", "r²SCAN single point, in our DFT code, 6 runs (127 atoms): 20 to 43 s each on 16 vCPUs (AMD EPYC).", "r²SCAN single point, at the higher cutoff and on the finer mesh, in our DFT code, 5 runs (281 atoms): 95 to 135 s each on 16 vCPUs (AMD EPYC).", "relaxations in r²SCAN and then in HSE06, in our DFT code, 2 runs (127 atoms): 192 to 339 s each on 16 vCPUs (AMD EPYC).", "elastic bands in r²SCAN and then in HSE06, with their ends' relaxations, in our DFT code, 3 runs (127 atoms): 775 to 1,749 s each on 16 vCPUs (AMD EPYC).", "HSE06 single point, in our DFT code, 2 runs (127 atoms): 157 to 187 s each on 16 vCPUs (AMD EPYC)."]}